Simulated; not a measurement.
{"material": "HfO2 with In on 6.25% of the cation sites and compensating vacancies on 1.56% of the O sites, as a (001) film at 0% biaxial strain", "wanted": "its permittivity, stiffness and piezoelectric constants", "series": ["HfO2 with 2 X on cation sites and 1 anion vacancy, in a cell of 32 formula units, as a (001) film at 0% strain: the element X changes", "Fluorite oxides with 2 In on cation sites and 1 anion vacancy, in a cell of 32 formula units, as a (001) film at 0% strain: the host changes", "HfO2 with 2 In on cation sites and 1 anion vacancy, in a cell of 32 formula units, as a (001) film: the strain changes"], "method": "Plane-wave PAW DFT in our DFT code, at 0 K, in a neutral periodic cell of 32 formula units, Hf30In2O63, with a smooth cutoff centred at 570 eV (510 in HSE06). Structures were searched with the learned potential PET-MAD, and relaxed on the forces of r²SCAN+rVV10. The cations are in one fixed quasi-random arrangement. Vacancies and guest anions are on the lowest sites that a search of each stress-free phase found. The search for the tetragonal phase leans against forms in which Hf and Zr lose their eighth bond, so such a form can lie lower. The film is a bulk cell with no surfaces, whose plane is held at this strain from the same composition's stress-free polar phase (positive is tensile). It can stretch and shear out of that plane. The other phases are clamped to that plane, each in the lowest of the orientations that fit it best. One that wasn't found may last in an orientation that fits less well. Values in r²SCAN, PBEsol and LDA are each relaxed again in that functional, on its own lattice. Gaps are between the last filled and the first empty level on four k-points that include Γ, after a search for lower electronic states, and HSE06's are on the r²SCAN+rVV10 structures. Optical permittivities and Born charges are by perturbation theory, on k-points that our DFT code refines. The ions' harmonic response, the stiffness and the Berry phases are by finite differences on the k-point (¼, ¼, ¼).", "definitions": "Permittivities are relative and at fixed strain, stiffnesses are at fixed field, and piezoelectric constants are the proper ones. All are those of one domain, with no part from moving walls, hopping defects or a change of phase. Axes 1, 2 and 3 are x, y and z, which lie along or near each cell's a, b and c. In the polar phase a is the long axis, and c points along the polarisation as counted from the fluorite structure. The tetragonal phase has a cell like the fluorite's, and its fourfold axis is that of its largest shift, which is usually a. d33f is along the normal of the film, with the plane across it clamped. A mean is a third of the trace. Stiffnesses are the slopes of the stress in the strained state, and C13 is that of σ3. The effective polar frequency is that at which one vibration with all the Born charges' strength would give the ions' part of the permittivity. The shifts are means along axis 3, for a field or a strain along it, and linearity is tested only there. Coordinations are Hoppe's effective ones.", "known_errors": ["Mean errors of r²SCAN+rVV10 against measurements at room temperature, with marks that were set beforehand: monoclinic and polar fluorites' static permittivity, 17% on 4 values (mark 25%); bulk yttria-stabilised zirconia's static permittivity, 21% on 4 values (mark 20%) and 44% on 1 change with doping, which misses; doped tetragonal and cubic films' static permittivity, 41% on 6 values (mark 25%), which misses; yttria-stabilised zirconia's optical permittivity, 9% on 1 value (mark 10%).", "For HfO2 and its alloys alone, the sizes were off by these amounts: static permittivity −31 to +145% (8 values).", "For ZrO2 and its alloys alone, the sizes were off by these amounts: static permittivity −11 to +27% (6 values); optical permittivity +9% (1 value).", "Laboratories differ by up to about half on these permittivities. Stiffnesses, piezoelectric constants, strained films and uncompensated vacancies weren't checked against measurements.", "Against denser k-meshes, in one or two doped cells, the semilocal permittivities, stiffnesses and e33 moved by 0.2% at most, and the shears' e by under 2%, but the one k-point splits tetragonal HfO2's two equal principal values by up to 6%.", "In 16 polar cells VASP, along our DFT code's patterns of shifts, differed on average by 2.9% in the ions' part of ε33, 3.7% in e33 and 0.6% in C33.", "In 3 doped hafnias, the standard deviation between two or three quasi-random arrangements was 0 to 2% in the monoclinic phase's mean static permittivity, 1 to 5% in the polar one's, 18 to 39% in the tetragonal one's and 7 to 43% in e33.", "In 5 doped zirconias, the standard deviation between two or three quasi-random arrangements was 0 to 1% in the monoclinic phase's mean static permittivity, 1 to 10% in the polar one's, 2 to 7% in the tetragonal one's and 3 to 32% in e33."], "doubts": ["Some of these results are doubtful; see the notes after them."], "phases": {"polar orthorhombic (Pca2₁)": {"mean_static_permittivity": {"r²SCAN+rVV10": 20.6, "r²SCAN": 21.2, "PBEsol": 22.0, "LDA": 20.8}, "static_permittivity_normal_to_the_film": {"r²SCAN+rVV10": 21.5, "r²SCAN": 22.2, "PBEsol": 22.6, "LDA": 21.3}, "static_permittivity_11_22_33": {"r²SCAN+rVV10": [18.3, 22.0, 21.5], "r²SCAN": [18.8, 22.8, 22.2], "PBEsol": [19.5, 23.8, 22.6], "LDA": [18.6, 22.6, 21.3]}, "mean_optical_permittivity": {"r²SCAN+rVV10": 4.69, "r²SCAN": 4.67, "PBEsol": 5.1, "LDA": 5.12}, "e33_C_per_m2": {"r²SCAN+rVV10": -1.19, "r²SCAN": -1.09, "PBEsol": -1.14, "LDA": -1.26}, "e31_C_per_m2": {"r²SCAN+rVV10": -1.38, "r²SCAN": -1.62, "PBEsol": -1.37, "LDA": -1.12}, "e32_C_per_m2": {"r²SCAN+rVV10": -1.23, "r²SCAN": -1.23, "PBEsol": -1.2, "LDA": -1.17}, "e15_C_per_m2": {"r²SCAN+rVV10": -0.14, "r²SCAN": -0.2, "PBEsol": -0.14, "LDA": -0.07}, "e24_C_per_m2": {"r²SCAN+rVV10": 0.6, "r²SCAN": 0.59, "PBEsol": 0.64, "LDA": 0.67}, "d33f_pm_per_V": {"r²SCAN+rVV10": -2.92, "r²SCAN": -2.68, "PBEsol": -2.96, "LDA": -3.13}, "C11_C22_C33_GPa": {"r²SCAN+rVV10": [393, 405, 406], "r²SCAN": [372, 403, 406], "PBEsol": [373, 385, 387], "LDA": [409, 405, 402]}, "C23_C13_C12_GPa": {"r²SCAN+rVV10": [136, 121, 156], "r²SCAN": [134, 112, 146], "PBEsol": [132, 119, 150], "LDA": [141, 135, 169]}, "C44_C55_C66_GPa": {"r²SCAN+rVV10": [92, 89, 126], "r²SCAN": [90, 84, 121], "PBEsol": [85, 83, 118], "LDA": [90, 91, 127]}, "gap_eV": {"r²SCAN+rVV10": 3.94, "r²SCAN": 4.01, "PBEsol": 3.5, "LDA": 3.48, "HSE06": 5.08}, "lattice_constants_A": {"r²SCAN+rVV10": [5.232, 5.028, 5.062], "r²SCAN": [5.248, 5.04, 5.077], "PBEsol": [5.231, 5.028, 5.061], "LDA": [5.184, 4.987, 5.017]}, "what_explains_them_in_r²SCAN+rVV10": {"angles_deg": [90.2, 89.9, 90.0], "volume_per_cation_site_A3": 33.29, "density_g_per_cm3": 10.274, "by_element": {"In": {"coordination": 6.1, "bond_A": 2.179, "bader_charge_e": 2.01, "mean_born_charge_e": 3.61, "shift_against_O_pm_per_MV_per_cm": 0.8, "shift_against_O_pm_per_percent_of_strain": -1.14}, "Hf": {"coordination": 6.7, "bond_A": 2.129, "bader_charge_e": 2.73, "mean_born_charge_e": 5.17, "shift_against_O_pm_per_MV_per_cm": 0.68, "shift_against_O_pm_per_percent_of_strain": -0.9}, "O": {"coordination": 3.4, "bond_A": 2.131, "bader_charge_e": -1.36, "mean_born_charge_e": -2.58}}, "mean_stress_in_the_plane_GPa": 0.0, "anions'_mean_polar_shift_A": 0.268, "vacancies'_and_guest_anions'_sites": [{"what": "anion vacancy", "bonded_sites": ["Hf", "Hf", "In"], "nearest_dopant_A": 2.2}], "effective_polar_frequency_per_cm": 309, "ions'_part_of_the_permittivity_33": {"linear": 16.9, "between fields of ±1 MV/cm": 16.9}, "with_the_ions_clamped": {"e33_C_per_m2": 0.58, "C33_GPa": 451}, "ions'_part_of_e33_C_per_m2": {"linear": -1.77, "between strains of ±0.5%": -1.77}}}, "tetragonal (P4₂/nmc)": {"orientation": "It has its fourfold axis in the film's plane.", "mean_static_permittivity": {"r²SCAN+rVV10": 29.6, "r²SCAN": 30.1, "PBEsol": 30.6, "LDA": 29.6}, "static_permittivity_normal_to_the_film": {"r²SCAN+rVV10": 34.9, "r²SCAN": 35.6, "PBEsol": 36.0, "LDA": 34.5}, "static_permittivity's_principal_values": {"r²SCAN+rVV10": [18.7, 34.3, 35.8], "r²SCAN": [18.7, 35.3, 36.2], "PBEsol": [19.9, 35.5, 36.5], "LDA": [19.9, 33.9, 35.2]}, "mean_optical_permittivity": {"r²SCAN+rVV10": 4.69, "r²SCAN": 4.66, "PBEsol": 5.09, "LDA": 5.12}, "gap_eV": {"r²SCAN+rVV10": 4.07, "r²SCAN": 4.09, "PBEsol": 3.54, "LDA": 3.6, "HSE06": 5.17}, "lattice_constants_A": {"r²SCAN+rVV10": [5.232, 5.028, 5.077], "r²SCAN": [5.248, 5.04, 5.093], "PBEsol": [5.231, 5.028, 5.078], "LDA": [5.184, 4.987, 5.031]}, "share_of_Hf_and_Zr_with_eight_bonds_of_those_that_vacancies_allow": {"r²SCAN+rVV10": 0.53, "r²SCAN": 0.5, "PBEsol": 0.53, "LDA": 0.53}, "what_explains_them_in_r²SCAN+rVV10": {"angles_deg": [90.2, 90.5, 90.0], "volume_per_cation_site_A3": 33.39, "density_g_per_cm3": 10.246, "by_element": {"In": {"coordination": 6.0, "bond_A": 2.183, "bader_charge_e": 1.99, "mean_born_charge_e": 3.52, "shift_against_O_pm_per_MV_per_cm": 1.2}, "Hf": {"coordination": 6.6, "bond_A": 2.132, "bader_charge_e": 2.73, "mean_born_charge_e": 5.19, "shift_against_O_pm_per_MV_per_cm": 1.24}, "O": {"coordination": 3.4, "bond_A": 2.135, "bader_charge_e": -1.36, "mean_born_charge_e": -2.58}}, "mean_stress_in_the_plane_GPa": 0.6, "anions'_mean_tetragonal_shift_along_a_b_c_A": [0.28, 0.0, 0.0], "vacancies'_and_guest_anions'_sites": [{"what": "anion vacancy", "bonded_sites": ["Hf", "Hf", "Hf", "In"], "nearest_dopant_A": 2.1}], "effective_polar_frequency_per_cm": 245, "ions'_part_of_the_permittivity_33": {"linear": 30.1, "between fields of ±1 MV/cm": 30.3}}}, "monoclinic (P2₁/c)": {"orientation": "It has its long axis (when stress-free) along the film's normal and its twofold axis in the film's plane.", "mean_static_permittivity": {"r²SCAN+rVV10": 17.0, "r²SCAN": 17.4, "PBEsol": 18.0, "LDA": 17.2}, "static_permittivity_normal_to_the_film": {"r²SCAN+rVV10": 14.5, "r²SCAN": 14.8, "PBEsol": 15.2, "LDA": 14.5}, "static_permittivity's_principal_values": {"r²SCAN+rVV10": [14.1, 18.3, 18.6], "r²SCAN": [14.5, 18.8, 19.0], "PBEsol": [14.9, 19.3, 19.8], "LDA": [14.2, 18.4, 19.0]}, "mean_optical_permittivity": {"r²SCAN+rVV10": 4.56, "r²SCAN": 4.53, "PBEsol": 4.94, "LDA": 4.97}, "gap_eV": {"r²SCAN+rVV10": 3.84, "r²SCAN": 3.9, "PBEsol": 3.38, "LDA": 3.37, "HSE06": 4.96}, "lattice_constants_A": {"r²SCAN+rVV10": [5.232, 5.028, 5.259], "r²SCAN": [5.248, 5.04, 5.289], "PBEsol": [5.231, 5.028, 5.273], "LDA": [5.184, 4.987, 5.224]}, "what_explains_them_in_r²SCAN+rVV10": {"angles_deg": [98.7, 90.0, 90.0], "volume_per_cation_site_A3": 34.2, "density_g_per_cm3": 10.004, "by_element": {"In": {"coordination": 6.1, "bond_A": 2.17, "bader_charge_e": 2.0, "mean_born_charge_e": 3.51, "shift_against_O_pm_per_MV_per_cm": 0.48}, "Hf": {"coordination": 6.7, "bond_A": 2.123, "bader_charge_e": 2.72, "mean_born_charge_e": 5.11, "shift_against_O_pm_per_MV_per_cm": 0.4}, "O": {"coordination": 3.4, "bond_A": 2.125, "bader_charge_e": -1.36, "mean_born_charge_e": -2.54}}, "mean_stress_in_the_plane_GPa": -0.6, "vacancies'_and_guest_anions'_sites": [{"what": "anion vacancy", "bonded_sites": ["Hf", "Hf", "In"], "nearest_dopant_A": 2.1}], "effective_polar_frequency_per_cm": 345, "ions'_part_of_the_permittivity_33": {"linear": 10.1, "between fields of ±1 MV/cm": 10.1}}}}, "r²SCAN+rVV10_structure_of_the_polar_phase": {"cell_A": [[10.464, 0.0, 0.0], [0.0, 10.056, 0.0], [0.018, -0.03, 10.125]], "fractional_positions": {"In": "0.9893 0.9880 0.0131; 0.7651 0.4973 0.7447", "Hf": "0.9835 0.9909 0.5018; 0.0151 0.7604 0.7517; 0.0168 0.7583 0.2504; 0.9825 0.4912 0.0008; 0.9835 0.4959 0.4941; 0.0259 0.2794 0.7414; 0.0151 0.2577 0.2508; 0.7486 0.9825 0.7425; 0.7660 0.9901 0.2487; 0.7340 0.7588 0.9979; 0.7319 0.7560 0.4951; 0.7661 0.4907 0.2497; 0.7374 0.2585 0.0011; 0.7361 0.2597 0.5026; 0.4826 0.9922 0.0018; 0.4806 0.9910 0.4989; 0.5129 0.7556 0.7496; 0.5159 0.7576 0.2479; 0.4861 0.4873 0.0027; 0.4847 0.4894 0.5005; 0.5184 0.2587 0.7518; 0.5180 0.2574 0.2511; 0.2642 0.9904 0.7533; 0.2660 0.9901 0.2515; 0.2347 0.7564 0.0004; 0.2327 0.7583 0.5020; 0.2716 0.4941 0.7521; 0.2668 0.4908 0.2505; 0.2320 0.2584 0.0020; 0.2355 0.2570 0.4980", "O": "0.8667 0.8825 0.8709; 0.8787 0.8536 0.6248; 0.8668 0.8567 0.3763; 0.8788 0.8453 0.1281; 0.9349 0.5932 0.8250; 0.8165 0.5902 0.5522; 0.9357 0.5873 0.3128; 0.8136 0.5868 0.0652; 0.8836 0.3326 0.8767; 0.8868 0.3600 0.6200; 0.8660 0.3544 0.3737; 0.8829 0.3576 0.1265; 0.8256 0.0965 0.5892; 0.9323 0.0904 0.3259; 0.8174 0.0929 0.0757; 0.6095 0.8955 0.8730; 0.6267 0.8916 0.6205; 0.6146 0.8944 0.3727; 0.6328 0.8951 0.1224; 0.6858 0.6737 0.8152; 0.5651 0.6588 0.5686; 0.6842 0.6618 0.3147; 0.5678 0.6599 0.0671; 0.6175 0.3894 0.8787; 0.6313 0.3908 0.6243; 0.6180 0.3937 0.3760; 0.6330 0.3938 0.1273; 0.6910 0.1549 0.8235; 0.5715 0.1536 0.5754; 0.6832 0.1573 0.3257; 0.5677 0.1592 0.0723; 0.3652 0.8548 0.8751; 0.3798 0.8558 0.6256; 0.3654 0.8539 0.3751; 0.3850 0.8554 0.1248; 0.4372 0.5868 0.8218; 0.3176 0.5897 0.5705; 0.4352 0.5881 0.3184; 0.3180 0.5883 0.0702; 0.3678 0.3528 0.8756; 0.3844 0.3534 0.6262; 0.3676 0.3548 0.3755; 0.3833 0.3528 0.1263; 0.4288 0.0924 0.8219; 0.3161 0.0904 0.5722; 0.4327 0.0903 0.3218; 0.3150 0.0891 0.0705; 0.1167 0.8938 0.8770; 0.1304 0.8971 0.6272; 0.1165 0.8943 0.3781; 0.1396 0.8863 0.1317; 0.1862 0.6637 0.8160; 0.0651 0.6624 0.5711; 0.1833 0.6576 0.3237; 0.0677 0.6581 0.0696; 0.1248 0.4028 0.8737; 0.1360 0.3993 0.6241; 0.1175 0.3929 0.3748; 0.1338 0.3952 0.1251; 0.1633 0.1542 0.8239; 0.0683 0.1613 0.5725; 0.1833 0.1584 0.3224; 0.0689 0.1642 0.0754"}}, "notes_on_the_results": {"doubts": ["In every method the tetragonal cell has distorted with the cell's own period, and only 50 to 53% of the Hf and Zr that could have eight bonds keep them. That can halve its permittivity."]}, "run_times": ["one phase's search with PET-MAD, and its r²SCAN+rVV10 relaxations in our DFT code, 3 runs (95 atoms): 784 to 1,295 s each on 4 vCPUs (AMD EPYC).", "one phase's search with PET-MAD, and its r²SCAN+rVV10 relaxations in our DFT code, 3 runs (95 atoms): 725 to 2,362 s each on 8 vCPUs (AMD EPYC).", "one phase's r²SCAN+rVV10 relaxations in our DFT code as a clamped film, with starts and steps from PET-MAD, 3 runs (95 atoms): 185 to 670 s each on 8 vCPUs (Intel Xeon).", "r²SCAN+rVV10 relaxations and responses to fields and strains, for 3 phases, in our DFT code (95 atoms): 3,353 s on 16 vCPUs (AMD EPYC).", "the phases relaxed again in r²SCAN, in our DFT code, with steps from PET-MAD (95 atoms): 286 s on 8 vCPUs (AMD EPYC).", "r²SCAN relaxations and responses to fields and strains, for 3 phases, in our DFT code (95 atoms): 123 s on one H100.", "the phases relaxed again in PBEsol, in our DFT code, with steps from PET-MAD (95 atoms): 124 s on 8 vCPUs (AMD EPYC).", "PBEsol relaxations and responses to fields and strains, for 3 phases, in our DFT code (95 atoms): 1,913 s on 16 vCPUs (AMD EPYC).", "the phases relaxed again in LDA, in our DFT code, with steps from PET-MAD (95 atoms): 148 s on 8 vCPUs (Intel Xeon).", "LDA relaxations and responses to fields and strains, for 3 phases, in our DFT code (95 atoms): 90 s on one H100.", "HSE06 single points in our DFT code, with a search for lower electronic states (95 atoms): 30 s on one H100."]}